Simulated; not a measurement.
{"formula": "Sr2SnO4", "space_group": "I4/mmm", "property": "point defect", "of": {"defect": "interstitial Sn"}, "method": {"name": "DD-RSH-CAM supercell at one k-point, with the atoms held where r²SCAN left them after a search in PBEsol, and corrected for its size", "program": "VASP 6.6.1, with our DFT code for the band gap and the permittivities, and pydefect 0.10.1 for the correction", "known_error": "This sort of defect wasn't checked systematically, but donors' levels deeper than 0.1 eV were 0.4 eV from measured ones on average, and anion vacancies' 0.2 eV."}, "notes": ["Charges from +4 to 0 were calculated, in a supercell of 63 atoms whose images lie 10.7 Å apart. There, at one mean-value k-point, away from Γ, VASP relaxed 19 defect structures with PBEsol, and then, with r²SCAN, the best at each charge that the defect held. A relaxation stops, often at its first step in the second functional, once it is predicted to gain under 4 meV more in the first or 8 meV in the second, and that gain is counted. One that runs out of steps may have up to 50 meV left. The size correction (after Kumagai and Oba) uses a static permittivity of 12 to 28 by axis.", "In our tests on nine oxides of Zn, Cd or main-group metals, DD-RSH-CAM's gap was always wider than the measured one, by 0.7 eV on average. So this gap may be too wide, and levels may lie nearer one edge or both than is given.", "The remaining notes are on the crystal's structure and ground state.", "The gap in r²SCAN is typically 20 to 30% too narrow, by our tests."], "caution": "Some of these results are doubtful; see the notes after them.", "values": {"host_band_gap_eV": 6.03, "stable_charges": [4, 2, 0], "further_charges_may_be_stable": true, "transition_levels": [{"charges": "+4/+2", "above_valence_band_eV": 2.94, "below_conduction_band_eV": 3.1}, {"charges": "+2/0", "above_valence_band_eV": 4.95, "below_conduction_band_eV": 1.08}]}, "structure": {"cell": {"a": 4.057, "c": 12.622}, "sites": [["Sr", "4e", 0, 0, 0.3537], ["Sn", "2a", 0, 0, 0], ["O", "4c", 0, 0.5, 0], ["O", "4e", 0, 0, 0.1633]], "relaxed_in": "r²SCAN", "starting_structure": "a calculated one from the Materials Project"}, "ground_state": {"method": "r²SCAN", "program": "our DFT code", "energy_above_hull_meV_per_atom": 6, "magnetic_order": "none"}, "notes_on_the_results": {"notes": ["VASP then ran DD-RSH-CAM on five of the defect's structures and on the perfect cell, with the atoms held. Those are the states that were stable in r²SCAN or might become so, and the hybrid hasn't tested any other charge. The valence-band top is the perfect cell's highest level, moved by r²SCAN's step from its k-point to the true top, and the gap of 6.0 eV is DD-RSH-CAM's by our DFT code. These values leave out spin–orbit coupling, which hardly changes the ground state's gap. DD-RSH-CAM's share of exact exchange falls from 100% at short range to 28% at long range, which is the inverse of the crystal's electronic permittivity, and is half way between at 0.3 Å.", "As the Fermi level rises through the gap, the defect's charge goes from +4 to +2, then 0. (+4/+2) lies 2.94 eV above the valence-band top and 3.10 eV below the conduction-band bottom. It takes more than one electron at once (negative U), and there the charge +3 lies 0.39 eV higher. (+2/0) lies 4.95 eV above the valence-band top and 1.08 eV below the conduction-band bottom. It takes more than one electron at once, but there the charge +1 lies 0.03 eV higher, so near that a negative U isn't shown. No negative state was found to be stable in the gap.", "Counting from the valence-band top, the study from r²SCAN's energies, in HSE06's gap of 4.5 eV, has (+4/+2) at 1.85 eV; (+2/+1) at 3.91 eV; (+1/0) at 3.92 eV. That puts (+4/+2) 2.66 eV, (+2/+1) 0.60 eV and (+1/0) 0.59 eV below HSE06's conduction-band bottom.", "At a charge of +2, it has 4 O at 2.15 to 2.30 Å, and one Sr atom has moved 2.2 Å away from it. At a charge of 0, it has 3 O at 2.24 to 2.46 Å, and one Sr atom has moved 1.1 Å away from it. At a charge of +4, it has 6 O at 2.00 to 2.19 Å, and one Sr atom has moved 2.2 Å away from it.", "At a charge of +4, DD-RSH-CAM leaves a force of 1.0 eV/Å, net of any in the perfect cell, on an atom, so that state might gain up to some tenths of an eV by relaxing.", "At a charge of 0 at least one starting structure didn't settle, or rearranged the whole cell, and is left out. No run was made at a negative charge, since the search stops where PBEsol shows no level of the defect's own for more electrons, so such a state isn't ruled out.", "Only its likeliest places were calculated, so a lower one may have been missed. At a charge of +2 and +4 it has pushed one Sr so far that it may have taken that atom's site, and left that atom as the interstitial. The two may then cost less apart. Only the nearest neighbours are listed, so longer bonds may be left out.", "The remaining notes are on the crystal's structure and ground state.", "The crystal lies 6 meV per atom above another structure of this formula, one from the Materials Project in space group P4_2/ncm."]}, "run_times": {"this_property": ["Our DFT code, r²SCAN DFPT permittivity and Born charges with their ground state (7 atoms, 100 k-points, further k-points of its own for the field's response): 9 s on 4 vCPUs (AMD EPYC).", "Our DFT code, RPA@r²SCAN dielectric matrix at one q-point with its ground state (7 atoms, 9 k-points, 932 empty bands, 150 eV screening cutoff): 7 s on 16 vCPUs (AMD EPYC).", "Our DFT code, DD-RSH-CAM single point (7 atoms, 75 k-points): 12 s on 16 vCPUs (AMD EPYC).", "Our DFT code, DD-RSH-CAM's screened stand-in single point with band energies (7 atoms, 75 k-points, bands at 2 k-points): 22 s on 16 vCPUs (AMD EPYC).", "Our DFT code, r²SCAN single point (7 atoms, 100 k-points): 3 s on 4 vCPUs (AMD EPYC).", "Our DFT code, HSE06 single point with band energies (7 atoms, 75 k-points, bands at 2 k-points): 16 s on 16 vCPUs (AMD EPYC).", "Our DFT code, r²SCAN single point with band energies (7 atoms, 243 k-points, bands at 4 k-points): 4 s on 4 vCPUs (AMD EPYC).", "Our DFT code, r²SCAN DFPT Γ-point phonons, permittivity and Born charges with their ground state (7 atoms, 100 k-points, further k-points of its own for the field's response): 16 s on 4 vCPUs (AMD EPYC).", "pydefect, finite-size charge corrections, 22 runs: 2 to 3 s each on 4 vCPUs, summing to 53 s.", "Its runs, timed or not, include those on the perfect crystal, and the semilocal search for the defect's structures."]}}